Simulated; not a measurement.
{"formula": "SrBiO2Br", "space_group": "Cmcm", "property": "Raman spectrum", "method": {"name": "harmonic modes at Γ, from force constants, Born charges and Raman tensors by perturbation theory in r²SCAN, with Placzek's formula for a powder's areas at 532 nm and 300 K, off resonance", "program": "The DFT code, with our own scripts for the modes, their symmetries and their areas", "known_error": "In our tests on 40 insulators, half of 110 measured Raman lines were met within 1.4%, and nine in ten within 7%; the line of largest area was the one that is measured strongest in 8 of 10 crystals (whose spectra we took from memory), and no efficiency was set against a measured one."}, "notes": ["Strongest means of largest area. Widths aren't calculated, and a narrow line may stand taller.", "Only a few kinds of bond are examined in naming a mode's motion, so it may also stretch others.", "The vibrations are calculated without spin–orbit coupling, which can shift them with such heavy atoms.", "The remaining notes are on the crystal's structure and ground state.", "With spin–orbit coupling a gap in r²SCAN is usually too narrow, so it needn't be nearer the real one than the gap without."], "caution": "Some of these results are doubtful; see the notes after them.", "values": {"lines_allowed_by_symmetry": 15, "strongest_line_cm-1": 540, "strongest_line_percent_of_area": 25, "strongest_line_efficiency_1e-9_per_cm_per_sr": 210, "total_efficiency_1e-9_per_cm_per_sr": 850, "lines": [{"frequency_cm-1": 76, "symmetry": "Ag", "area_percent_of_strongest": 39, "kinetic_energy_and_motion": "Br 97%"}, {"frequency_cm-1": 83, "symmetry": "B1g", "area_percent_of_strongest": 74, "kinetic_energy_and_motion": "Bi 48%, Br 46%"}, {"frequency_cm-1": 86, "symmetry": "B1g", "area_percent_of_strongest": 1, "kinetic_energy_and_motion": "Br 53%, Bi 45%"}, {"frequency_cm-1": 92, "symmetry": "B3g", "area_percent_of_strongest": 25, "kinetic_energy_and_motion": "Br 99%"}, {"frequency_cm-1": 120, "symmetry": "B1g", "area_percent_of_strongest": "<1", "kinetic_energy_and_motion": "Sr 92%"}, {"frequency_cm-1": 120, "symmetry": "B3g", "area_percent_of_strongest": "<1", "kinetic_energy_and_motion": "Sr 65%, Bi 33%"}, {"frequency_cm-1": 126, "symmetry": "Ag", "area_percent_of_strongest": 24, "kinetic_energy_and_motion": "Sr 52%, Bi 45%"}, {"frequency_cm-1": 174, "symmetry": "Ag", "area_percent_of_strongest": 76, "kinetic_energy_and_motion": "Bi 53%, Sr 47%"}, {"frequency_cm-1": 184, "symmetry": "B3g", "area_percent_of_strongest": 27, "kinetic_energy_and_motion": "Bi 65%, Sr 34%"}, {"frequency_cm-1": 215, "symmetry": "B2g", "area_percent_of_strongest": 8, "kinetic_energy_and_motion": "O 100%"}, {"frequency_cm-1": 273, "symmetry": "B1g", "area_percent_of_strongest": 24, "kinetic_energy_and_motion": "O 94%"}, {"frequency_cm-1": 403, "symmetry": "B2g", "area_percent_of_strongest": 6, "kinetic_energy_and_motion": "O 100%; stretches Bi–O"}, {"frequency_cm-1": 449, "symmetry": "B1g", "area_percent_of_strongest": "<1", "kinetic_energy_and_motion": "O 99%; stretches Bi–O"}, {"frequency_cm-1": 483, "symmetry": "B3g", "area_percent_of_strongest": 1, "kinetic_energy_and_motion": "O 99%; stretches Bi–O"}, {"frequency_cm-1": 540, "symmetry": "Ag", "area_percent_of_strongest": 100, "kinetic_energy_and_motion": "O 99%; stretches Bi–O"}], "optical_modes_by_where_symmetry_allows_them": {"Raman": "4Ag + 5B1g + 2B2g + 4B3g", "infrared": "4B1u + 4B2u + 3B3u", "neither Raman nor infrared": "Au"}, "mean_electronic_permittivity": 4.09}, "structure": {"cell": {"a": 5.8, "b": 12.925, "c": 5.674}, "sites": [["Sr", "4c", 0, 0.1029, 0.25], ["Bi", "4c", 0, 0.4217, 0.25], ["O", "8e", 0.268, 0, 0], ["Br", "4c", 0, 0.7555, 0.25]], "relaxed_in": "r²SCAN", "starting_structure": "a measured one from the Crystallography Open Database"}, "ground_state": {"method": "r²SCAN", "program": "dft", "energy_above_hull_meV_per_atom": 0, "magnetic_order": "none"}, "notes_on_the_results": {"notes": ["The line at 174 cm⁻¹ is 76% as strong as the strongest, so the calculation's error could make them change places.", "In the vibration at 540 cm⁻¹, with the largest move of an atom taken as 0.1 Å, the first-order changes of length include +0.06 Å for Bi–O (2.20 Å long) and −0.06 Å for Sr–O (2.49 Å long).", "A separate calculation of its harmonic spectrum, by frozen waves, found no imaginary mode at its own wavevectors.", "The remaining notes are on the crystal's structure and ground state.", "Without spin–orbit coupling, a wide gap in r²SCAN of an oxide of Bi is typically within about 10% of the measured edge of absorption."]}, "run_times": {"this_property": ["r²SCAN DFPT Γ-point phonons, permittivity and Born charges with their ground state (10 atoms, 48 k-points, further k-points of its own for the field's response): 22 s on 16 vCPUs (AMD EPYC).", "r²SCAN DFPT Raman tensors and χ⁽²⁾ with their ground state (10 atoms, 3×3×3 k-mesh, 4×4×4 k-mesh for the density and further k-points of its own for the field's response): 85 s on 16 vCPUs (Intel Xeon).", "Together these used 29 vCPU-minutes."]}}